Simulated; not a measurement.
{"formula": "La3Ga4Cl", "space_group": "I4/mcm", "property": "phonon-limited electrical resistivity", "method": {"name": "Harmonic phonons and their coupling to the electrons by linear response in r²SCAN, without spin–orbit coupling, and then the Boltzmann equation, whose result our own script scales to the converged plasma energy", "program": "dft", "known_error": "In our tests it gave 0.35 to 1.6 times the measured resistivities of 37 compounds, and typically 0.85 times."}, "notes": ["The mesh of phonons stands for a supercell 11 Å wide. The electrons' smearing of 0.4 eV, with which the phonons were calculated, can hide a weak charge-density wave. For the sums over the Fermi surface, the phonons and their coupling were interpolated onto a much denser mesh.", "The resistivity that is given without an axis is the inverse of the conductivity's mean over directions, the mean free path is a mean too, and the plasma energy a root mean square.", "In our tests on 20 superconductors, λ in r²SCAN was typically 1.5 times the value inferred from experiment."], "values": {"resistivity_300K_microohm_cm": 52, "resistivity_by_axis_300K_microohm_cm": {"a": 55, "c": 46}, "resistivity_rise_300K_percent_per_K": 0.35, "resistivity_77K_microohm_cm": 9.4, "resistivity_of_8nm_wire_along_best_of_three_axes_300K_microohm_cm": 63, "current_weighted_mean_free_path_300K_nm": 7.5, "drude_lifetime_300K_fs": 14, "electronic_thermal_conductivity_by_wiedemann_franz_300K_W_per_m_K": 14, "plasma_energy_eV": 2.6, "plasma_energy_by_axis_eV": {"a": 2.5, "c": 2.8}, "root_mean_square_fermi_speed_1e6_m_per_s": 0.44, "states_of_both_spins_at_fermi_level_per_eV_per_atom": 0.32, "electron_phonon_coupling_lambda": 0.32, "transport_electron_phonon_coupling": 0.33, "phonon_energy_below_which_half_of_the_transport_coupling_lies_meV": 13, "phonon_energy_below_which_half_of_the_resistivity_at_77K_lies_meV": 13}, "structure": {"cell": {"a": 8.197, "c": 11.419}, "sites": [["La", "4a", 0, 0, 0.25], ["La", "8h", 0.1606, 0.6606, 0], ["Ga", "16l", 0.1427, 0.6427, 0.2998], ["Cl", "4c", 0, 0, 0]], "relaxed_in": "r²SCAN", "starting_structure": "a measured one from the Crystallography Open Database"}, "ground_state": {"method": "r²SCAN", "program": "dft", "energy_above_hull_meV_per_atom": 0, "magnetic_order": "none"}, "notes_on_the_results": {"notes": ["In μΩ cm, the resistivity is 1207 times the transport coupling, λ_tr, over the square of the plasma energy in eV, times 0.97 for how fully 300 K excites the phonons, and times 0.89 for the rest: the current favours the states that scatter least, and the bands change within kT of the Fermi level. The rise with temperature and the value at 77 K are by Ziman's formula, which at 77 K lay 10 to 80% above the full Boltzmann equation in our tests.", "The wire is a square one along c, the best of three directions at right angles, whose walls scatter every electron diffusely. Wires in other directions may differ: in our two tests on cubic metals, they gave up to 7% more in NiAl, and about twice as much in ReO₃.", "The mean free path isn't scaled to the converged plasma energy, and its convergence with the mesh for the Fermi surface wasn't checked. With an eighth of the points on the mesh for the Fermi surface, the resistivity comes out 1% lower, and changes by up to 3% along single directions, and the wire's differs by 2%. The density of states on the mesh for the Fermi surface is 6% above the converged one, so λ is probably about as much too high. The figure that is given for the states at the Fermi level is the converged one, and not the mesh's. The phonons' own mesh wasn't refined. At q = (0.5, 0, 0.5) in the reciprocal axes of the cell that is given, where a distortion would double the primitive cell, the phonons are merely interpolated, so an instability there could be missed."]}, "run_times": {"this_property": ["r²SCAN single point, 2 runs (16 atoms): 10 s (3×3×3 k-mesh) and 35 s (6×6×6 k-mesh) on 4 vCPUs (Intel Xeon).", "r²SCAN relaxation (16 atoms, 5×5×5 k-mesh, 2 steps): 6 s on 16 vCPUs (AMD EPYC).", "r²SCAN DFPT electron–phonon coupling with its ground state, Boltzmann resistivity and Eliashberg equations (16 atoms, 108 k-points, 4-point q-mesh, 2,048-point fine k- and q-mesh): 73 min on 60 vCPUs (Intel Xeon).", "Together these used 73 vCPU-hours."]}}